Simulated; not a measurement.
{"material": "YAu on 6H-SiC(0001)", "family": "contacts to silicon carbide", "design": {"semiconductor": "6H-SiC", "face": "(0001)", "contact": "YAu"}, "name": "YAu on 6H-SiC(0001)", "semiconductor": "6H-SiC", "semiconductor_face": "(0001)", "contact": "YAu", "contact_structure": "relaxed from COD 1510318", "contact_space_group": "Pm-3m", "spin": "none, so any magnetic order is left out", "terminating_element": null, "segregated_element": null, "method": "Periodic cells of alternating semiconductor and contact, each with two interfaces and its own orientation of the contact, which takes the strain. The learned potential PET-MAD chose each cell's endings and arrangement. Our DFT code then relaxed all but the semiconductor's middle in r²SCAN (PAW, 480 eV). A barrier joins r²SCAN's Fermi level to the bulk's HSE06 band edges through the electrostatic potential in that middle, with spin–orbit coupling in the valence edge. It is the named face's, and the interface energy is the mean of that face's and the opposite one's. The interface energy is against the bulk semiconductor and the strained contact, whose strain energy is the learned potential's, at the chemical potentials given, which are in the middle of any range that is left free, and against the pure element for any added atoms. That with no reservoir has each cell at the potentials that favour it least, of those that the two crystals allow. A relaxation has settled once its forces are under 0.12 eV/Å and the next step promises under 0.03 eV, or once they are under 0.35 eV/Å and two steps have gained under 0.03 eV.", "check_against_measurements": {"summary": "This method failed its comparison with measurements on such contacts. Against 8 published barriers of cleanly laid or reacted contacts on bare 6H-SiC, it was 0.39 eV off (root mean square), and 0.18 eV too high on average. Seven more, on oxygen-covered 3C-SiC, were 0.71 eV too low. Over all 15, the difference between two contacts was 0.51 eV off, which is worse than the 0.41 eV of predicting none, and had the right sign in only 12 of 23 pairs that differ by 0.2 eV or more. Most compounds, and interface energies, are unchecked. The calculated gaps are 0.11 to 0.14 eV under the measured ones in Hara's thesis (Kyoto University). So these values are this method's, and aren't known to be a real contact's.", "properties": {}}, "notes": ["with one cell, the barrier is that of the arrangement found, and another search could give a different one", "on this polar face the barrier is rough, as the potential's slope in the semiconductor's middle is followed in a straight line to the face", "every interface is clean and at 0 K; the search lets the outer 3 to 4 Å of each crystal mix, which for a reactive metal can take up most or all of the contact, as that may be only 11 Å thick", "the search is short and can miss the lowest arrangement, and the barriers have no image lowering or band bending", "the k-mesh is shifted to leave out the zone's centre, so states at a band's very edge aren't sampled; a negative barrier means that the Fermi level lies in the band, and its size is rough", "VASP supplied the band edges' small steps from the k-mesh to the true extrema, and the spin–orbit shift", "the search could add or remove outer atoms, so the element that meets the contact needn't be the one that usually ends this face"], "electron_barrier_eV": 1.29, "hole_barrier_eV": 1.62, "hse06_band_gap_eV": 2.91, "interface_energy_J_per_m2": 1.28, "interface_energy_with_no_reservoir_J_per_m2": 1.28, "values_are": "means over the cells", "cells_without_a_result": 0, "barrier_standard_error_eV": 0.27, "barrier_standard_error_is": "from the 0.27 eV by which such a contact's cells usually scatter", "chemical_potentials_against_the_elements_eV": {"Si": -0.36, "C": -0.36, "Y": -0.94, "Au": -0.94}, "cells": [{"contact_face": "(100)", "contact_strains_percent": [5.1, 1.1], "area_angstrom2": 41.0, "formula": "C45Au12Si45Y12", "electron_barrier_eV": 1.29, "hole_barrier_eV": 1.62, "interface_energy_J_per_m2": 1.28, "rough_electron_barrier_at_the_opposite_face_eV": 1.43, "k_mesh": [6, 4, 1], "largest_force_eV_per_angstrom": 0.054, "relaxation_settled": true, "thickest_mixed_layer_angstrom": 0.0, "contact_atoms": 24, "contact_atoms_over_3.6_angstrom_from_the_semiconductors": 18, "structure_from_the_learned_potential": {"lattice_angstrom": [[0.0, 5.329, 0.0], [-7.692, -2.664, 0.0], [-0.783, -1.952, 36.84]], "species": ["Au", "Au", "Au", "Y", "Y", "Y", "C", "C", "C", "C", "C", "Si", "Si", "Si", "Si", "Si", "C", "C", "C", "C", "C", "Si", "Si", "Si", "Si", "Si", "C", "C", "C", "C", "C", "Si", "Si", "Si", "Si", "Si", "C", "C", "C", "C", "C", "Si", "Si", "Si", "Si", "Si", "C", "C", "C", "C", "C", "Si", "Si", "Si", "Si", "Si", "C", "C", "C", "C", "C", "Si", "Si", "Si", "Si", "Si", "C", "C", "C", "C", "C", "Si", "Si", "Si", "Si", "Si", "C", "C", "C", "C", "C", "Si", "Si", "Si", "Si", "Si", "C", "C", "C", "C", "C", "Si", "Si", "Si", "Si", "Si", "Au", "Au", "Au", "Y", "Y", "Y", "Au", "Au", "Au", "Y", "Y", "Y", "Au", "Au", "Au", "Y", "Y", "Y"], "cartesian_positions_angstrom": [[-3.633, 2.429, -14.16], [-0.989, -0.24, -14.164], [-6.153, -0.4, -14.13], [-6.161, 2.266, -12.374], [-1.184, 2.54, -12.234], [-3.441, -0.124, -12.237], [-3.048, 3.588, -10.462], [-1.569, 0.923, -10.46], [-4.652, 0.886, -10.421], [-7.657, 0.888, -10.421], [-6.154, -1.839, -10.341], [-3.11, 1.82, -9.81], [-1.508, 4.484, -9.809], [-4.649, -0.918, -9.763], [-7.66, -0.917, -9.764], [-6.154, 1.72, -9.668], [-3.082, 1.785, -7.897], [-1.536, 4.45, -7.896], [-4.609, -0.891, -7.87], [-0.009, 1.773, -7.87], [-6.154, 1.762, -7.809], [-1.545, 2.673, -7.257], [-3.072, 0.008, -7.257], [-0.01, -0.001, -7.227], [-4.607, 2.663, -7.226], [-6.155, -0.019, -7.218], [-6.154, -0.007, -5.335], [-3.077, 0.003, -5.356], [-4.613, 2.664, -5.339], [-0.005, -0.0, -5.339], [-1.541, 2.667, -5.356], [-0.005, 1.776, -4.719], [-4.612, -0.888, -4.719], [-6.154, 1.775, -4.72], [-1.543, 4.441, -4.722], [-3.074, 1.776, -4.722], [0.0, 1.776, -2.831], [-4.615, -0.888, -2.831], [-6.153, 1.776, -2.831], [-1.538, 4.441, -2.831], [-3.077, 1.776, -2.831], [-1.538, 0.888, -2.204], [-6.153, -1.776, -2.204], [0.0, 3.553, -2.204], [-3.077, 3.553, -2.204], [-4.615, 0.888, -2.204], [-1.538, 0.888, -0.317], [-6.153, -1.776, -0.317], [0.0, 3.553, -0.317], [-3.077, 3.553, -0.317], [-4.615, 0.888, -0.317], [-6.153, 0.0, 0.314], [-3.077, 0.0, 0.314], [-4.615, 2.664, 0.314], [0.0, 0.0, 0.314], [-1.538, 2.664, 0.314], [-6.153, 0.0, 2.206], [-3.077, 0.0, 2.206], [-4.615, 2.664, 2.206], [0.0, 0.0, 2.206], [-1.538, 2.664, 2.206], [-1.538, 0.888, 2.831], [-6.153, -1.776, 2.831], [0.0, 3.553, 2.831], [-3.077, 3.553, 2.831], [-4.615, 0.888, 2.831], [-1.54, 0.89, 4.723], [-6.152, -1.776, 4.723], [0.003, 3.554, 4.722], [-3.079, 3.554, 4.722], [-4.615, 0.887, 4.723], [0.002, 1.777, 5.342], [-4.617, -0.888, 5.35], [-6.15, 1.777, 5.348], [-1.539, 4.44, 5.34], [-3.08, 1.778, 5.345], [-1.54, 4.436, 7.231], [-7.688, -0.89, 7.235], [-3.082, 1.778, 7.24], [-6.148, 1.78, 7.247], [-4.618, -0.884, 7.252], [-1.538, 2.655, 7.849], [-7.694, 2.662, 7.852], [-3.073, 0.004, 7.859], [-6.159, 0.007, 7.874], [-4.613, 2.671, 7.884], [-0.012, 5.317, 9.74], [-1.535, 2.636, 9.737], [-3.065, 0.007, 9.754], [-6.169, 0.018, 9.781], [-4.61, 2.685, 9.802], [-1.542, 4.408, 10.366], [-4.614, -0.844, 10.407], [-7.692, -0.911, 10.414], [-6.158, 1.806, 10.439], [-3.076, 1.778, 10.448], [-1.835, 3.208, 12.583], [-6.953, -2.203, 12.574], [-4.365, 0.383, 12.604], [-4.4, 3.086, 13.915], [-6.939, 0.44, 13.903], [-1.812, 0.463, 13.961], [-6.949, -2.221, 15.774], [-4.375, 0.461, 15.746], [-1.821, 3.11, 15.746], [-6.942, 0.444, 17.459], [-4.373, 3.117, 17.496], [-1.819, 0.452, 17.52], [-6.941, -2.24, 19.296], [-4.368, 0.463, 19.32], [-1.832, 3.128, 19.32], [-6.94, 0.417, 20.952], [-4.385, 3.115, 21.033], [-1.802, 0.45, 21.042]]}, "structure_relaxed_in_r2scan": {"lattice_angstrom": [[0.0, 5.329, 0.0], [-7.692, -2.664, 0.0], [-0.791, -1.939, 36.773]], "species": ["Au", "Au", "Au", "Y", "Y", "Y", "C", "C", "C", "C", "C", "Si", "Si", "Si", "Si", "Si", "C", "C", "C", "C", "C", "Si", "Si", "Si", "Si", "Si", "C", "C", "C", "C", "C", "Si", "Si", "Si", "Si", "Si", "C", "C", "C", "C", "C", "Si", "Si", "Si", "Si", "Si", "C", "C", "C", "C", "C", "Si", "Si", "Si", "Si", "Si", "C", "C", "C", "C", "C", "Si", "Si", "Si", "Si", "Si", "C", "C", "C", "C", "C", "Si", "Si", "Si", "Si", "Si", "C", "C", "C", "C", "C", "Si", "Si", "Si", "Si", "Si", "C", "C", "C", "C", "C", "Si", "Si", "Si", "Si", "Si", "Au", "Au", "Au", "Y", "Y", "Y", "Au", "Au", "Au", "Y", "Y", "Y", "Au", "Au", "Au", "Y", "Y", "Y"], "cartesian_positions_angstrom": [[-3.637, 2.406, -14.214], [-0.977, -0.242, -14.21], [-6.152, -0.413, -14.155], [-6.158, 2.227, -12.352], [-1.206, 2.541, -12.202], [-3.423, -0.126, -12.207], [-3.044, 3.576, -10.464], [-1.573, 0.913, -10.461], [-4.653, 0.896, -10.424], [-7.656, 0.896, -10.424], [-6.155, -1.832, -10.346], [-3.109, 1.812, -9.797], [-1.508, 4.477, -9.797], [-4.655, -0.916, -9.771], [-7.654, -0.914, -9.77], [-6.154, 1.735, -9.666], [-3.082, 1.787, -7.888], [-1.535, 4.451, -7.888], [-4.609, -0.888, -7.874], [-0.007, 1.776, -7.873], [-6.154, 1.766, -7.813], [-1.542, 2.673, -7.255], [-3.074, 0.008, -7.255], [-0.009, 0.003, -7.23], [-4.607, 2.667, -7.23], [-6.154, -0.013, -7.225], [-6.154, -0.007, -5.337], [-3.076, 0.004, -5.353], [-4.612, 2.666, -5.339], [-0.003, 0.001, -5.34], [-1.54, 2.668, -5.353], [-0.004, 1.777, -4.719], [-4.612, -0.888, -4.718], [-6.154, 1.776, -4.72], [-1.541, 4.442, -4.722], [-3.074, 1.777, -4.722], [0.0, 1.776, -2.831], [-4.615, -0.888, -2.831], [-6.153, 1.776, -2.831], [-1.538, 4.441, -2.831], [-3.077, 1.776, -2.831], [-1.538, 0.888, -2.204], [-6.153, -1.776, -2.204], [0.0, 3.553, -2.204], [-3.077, 3.553, -2.204], [-4.615, 0.888, -2.204], [-1.538, 0.888, -0.317], [-6.153, -1.776, -0.317], [0.0, 3.553, -0.317], [-3.077, 3.553, -0.317], [-4.615, 0.888, -0.317], [-6.153, 0.0, 0.314], [-3.077, 0.0, 0.314], [-4.615, 2.664, 0.314], [0.0, 0.0, 0.314], [-1.538, 2.664, 0.314], [-6.153, 0.0, 2.206], [-3.077, 0.0, 2.206], [-4.615, 2.664, 2.206], [0.0, 0.0, 2.206], [-1.538, 2.664, 2.206], [-1.538, 0.888, 2.831], [-6.153, -1.776, 2.831], [0.0, 3.553, 2.831], [-3.077, 3.553, 2.831], [-4.615, 0.888, 2.831], [-1.54, 0.889, 4.722], [-6.152, -1.778, 4.722], [0.002, 3.553, 4.72], [-3.081, 3.552, 4.72], [-4.616, 0.885, 4.722], [0.002, 1.776, 5.345], [-4.617, -0.889, 5.357], [-6.15, 1.776, 5.353], [-1.541, 4.438, 5.341], [-3.082, 1.777, 5.349], [-1.544, 4.431, 7.224], [-7.688, -0.892, 7.231], [-3.084, 1.777, 7.24], [-6.148, 1.778, 7.249], [-4.619, -0.886, 7.257], [-1.537, 2.648, 7.854], [-7.7, 2.656, 7.849], [-3.071, 0.002, 7.866], [-6.162, 0.006, 7.887], [-4.614, 2.671, 7.899], [-0.024, 5.308, 9.73], [-1.533, 2.627, 9.746], [-3.062, 0.002, 9.76], [-6.169, 0.017, 9.801], [-4.615, 2.687, 9.828], [-1.546, 4.4, 10.378], [-4.61, -0.836, 10.432], [-7.686, -0.93, 10.428], [-6.176, 1.814, 10.452], [-3.078, 1.772, 10.461], [-1.831, 3.294, 12.614], [-6.912, -2.183, 12.59], [-4.369, 0.355, 12.621], [-4.381, 3.093, 13.96], [-6.936, 0.466, 13.915], [-1.798, 0.522, 13.938], [-6.951, -2.244, 15.743], [-4.355, 0.483, 15.719], [-1.818, 3.083, 15.732], [-6.938, 0.434, 17.455], [-4.381, 3.111, 17.491], [-1.814, 0.449, 17.474], [-6.944, -2.255, 19.237], [-4.363, 0.458, 19.241], [-1.827, 3.137, 19.236], [-6.943, 0.414, 20.916], [-4.385, 3.121, 20.989], [-1.806, 0.455, 20.984]]}}], "run_times": ["structure search with the learned potential PET-MAD, 2 runs (64 to 114 atoms): 530 to 613 s each on 16 vCPUs (AMD EPYC).", "r²SCAN relaxation in our DFT code (114 atoms): 160 s on 16 vCPUs (Intel Xeon).", "r²SCAN single point in our DFT code (114 atoms): 447 s on 16 vCPUs (Intel Xeon)."]}